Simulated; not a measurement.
{"material": "amorphous Ge₁₆S₈₄", "nominal_atomic_percent": {"Ge": 16.0, "S": 84.0}, "how_its_cells_were_made": "A learned potential (a NEP) cooled 6 melts of about 100 atoms (starting temperature 1200 K) at 0.7 K/ps, under 0.3 GPa, and another, PET-MAD, annealed them. VASP, in r²SCAN+rVV10 without spin, then relaxed each glass's atoms and volume at 0 K. The melts were cooled under a load, which was chosen to bring six trial glasses near their measured densities. So fast a quench leaves more disorder than a real glass has, and the composition may really crystallise or unmix.", "cell": "Number 2 of 6. One cell's values scatter about the glass's.", "atoms_in_the_cell": {"Ge": 16, "S": 84}, "structure": {"method": "A learned potential's quench, last relaxed in r²SCAN+rVV10 by our DFT code.", "cubic_cell_side_angstrom": 14.14, "positions_angstrom": {"Ge": [[7.58, 3.53, 11.32], [1.92, 6.39, 1.61], [0.75, 3.68, 13.81], [4.19, 12.85, 7.57], [5.94, 11.05, 12.19], [8.96, 6.15, 11.54], [13.8, 1.21, 1.65], [12.06, 0.25, 4.4], [6.51, 0.33, 12.84], [4.03, 10.64, 5.04], [12.83, 12.03, 2.36], [6.77, 3.97, 2.89], [4.61, 13.91, 4.32], [7.07, 12.05, 5.81], [3.28, 10.5, 11.14], [10.85, 8.87, 10.86]], "S": [[3.55, 12.14, 3.48], [13.6, 7.7, 4.5], [8.06, 3.05, 7.08], [3.71, 0.44, 6.24], [12.48, 11.49, 9.81], [5.42, 1.22, 10.16], [2.84, 7.63, 5.91], [4.05, 6.99, 2.11], [13.16, 2.05, 3.64], [5.3, 4.07, 1.16], [0.79, 9.8, 12.92], [9.51, 7.29, 5.93], [6.46, 9.92, 1.18], [12.12, 6.24, 9.73], [3.93, 11.58, 12.99], [1.59, 2.2, 1.08], [1.99, 5.51, 13.71], [12.69, 13.18, 11.1], [9.7, 5.42, 2.9], [5.28, 10.11, 10.25], [12.32, 1.89, 0.09], [5.87, 6.43, 8.95], [0.89, 3.1, 11.64], [13.75, 0.33, 10.04], [9.52, 4.25, 10.49], [4.24, 0.13, 1.09], [8.95, 7.94, 10.2], [13.4, 11.27, 4.4], [13.63, 3.82, 6.93], [10.29, 0.74, 5.72], [5.65, 3.19, 4.69], [8.11, 10.85, 1.89], [3.17, 10.96, 7.05], [4.22, 6.79, 10.15], [7.36, 12.72, 11.75], [9.78, 6.89, 13.47], [9.53, 4.04, 1.41], [2.92, 5.2, 10.09], [12.22, 10.34, 1.08], [9.27, 9.04, 1.97], [1.31, 5.77, 8.96], [11.37, 8.07, 12.92], [10.13, 13.17, 6.86], [4.57, 1.08, 12.06], [8.48, 2.57, 2.44], [6.41, 12.63, 7.85], [1.06, 5.1, 3.26], [5.81, 7.67, 7.33], [3.19, 13.39, 9.53], [13.05, 3.44, 11.12], [6.46, 4.08, 6.36], [1.98, 8.73, 11.6], [11.09, 9.43, 2.64], [6.18, 13.65, 0.76], [13.73, 13.12, 5.25], [4.67, 6.7, 5.88], [10.52, 10.99, 10.16], [6.82, 13.7, 4.35], [6.2, 10.12, 5.06], [12.58, 5.35, 11.6], [0.49, 8.14, 1.57], [1.3, 4.73, 7.14], [2.82, 8.93, 4.3], [7.7, 6.0, 3.14], [6.97, 5.46, 12.27], [5.86, 3.19, 9.92], [12.75, 3.89, 0.33], [6.85, 9.37, 13.36], [0.32, 13.23, 1.42], [12.85, 7.43, 6.4], [13.68, 1.71, 7.12], [1.61, 9.6, 0.65], [12.74, 8.19, 9.8], [1.95, 11.78, 9.86], [9.27, 11.63, 5.79], [12.4, 1.15, 8.57], [9.44, 5.9, 7.47], [11.07, 13.33, 2.72], [5.18, 6.06, 0.68], [4.3, 1.34, 2.75], [13.33, 5.96, 3.42], [11.1, 8.48, 6.48], [8.17, 1.83, 12.63], [9.78, 4.09, 6.55]]}}, "density": {"method": "The volume that VASP's r²SCAN+rVV10 gave after the learned potential's quench.", "known_error": "It was about 4% under the measured density in 32 chalcogenide glasses and films.", "g_per_cm3": 2.26}, "thermal_conductivity": {"method": "Calculated by the harmonic theory of Allen and Feldman, in r²SCAN+rVV10 without spin, by our plane-wave PAW DFT code. That relaxed the cell's atoms again at its volume, to 0.003 eV/Å, and found its force constants by perturbation theory, at 300 eV and Γ. They were interpolated to 4×4×4 wavevectors, with the long-ranged forces of the Born charges. A mode's diffusivity sums its couplings to the others by the heat flux, and we gave that sum's delta function a Gaussian's standard deviation of 0.64 meV, which is four spacings of the lower half of the modes. The modes have Bose–Einstein statistics, and the structure is frozen at every temperature. Anharmonicity, the long free paths of sound waves, any electrons' heat and a film's interfaces are left out.", "known_error": "It usually reads low, and it failed its check on changes. For about 35 chalcogenide glasses and films at room temperature, it gave a median of about 0.75 of the measured value, and 0.6 to 1.15 for eight in ten. Most bulk selenides read about 0.7, as did Ge₂Sb₂Te₅, the best-measured film, while one laboratory's films and two Te-rich glasses mostly read high. It followed the changes among bulk Ge–Ga–Se glasses, but among like tellurides it did worse than assuming none. Other temperatures are unchecked, and many such glasses soften or crystallise below 600 K.", "at_300_k_w_per_m_k": 0.154, "along_x_y_and_z_at_300_k_w_per_m_k": [0.135, 0.18, 0.147], "by_temperature_w_per_m_k": {"100 K": 0.129, "150 K": 0.142, "200 K": 0.148, "250 K": 0.152, "300 K": 0.154, "400 K": 0.157, "500 K": 0.158, "600 K": 0.158}}, "dielectric_response": {"method": "Perturbation theory in r²SCAN+rVV10 by our DFT code, on one shifted k-point, with the ions' part from the harmonic modes at Γ. One soft mode can dominate that part in a cell.", "known_error": "These weren't checked against measurements, and defect levels in a quenched cell's gap can inflate them. In 99 chalcogenide cells the electronic constant was a median 6% above that of a method in VASP, and the static one 9%.", "electronic_dielectric_constant": 4.35, "static_dielectric_constant": 5.08, "mean_born_charges_e": {"Ge": 2.36, "S": -0.45}}, "run_times": ["r²SCAN+rVV10 relaxation, perturbation theory with a field and Allen–Feldman sums in our DFT code (100 atoms): 556 s on 16 vCPUs (AMD EPYC)."]}